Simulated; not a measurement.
{"formula": "LaSeF", "space_group": "P-6m2", "property": "Seebeck coefficient against doping and temperature", "of": {"carriers": "electrons"}, "method": {"name": "Boltzmann equation at a constant relaxation time, on HSE06's bands with spin–orbit coupling, as our own script fitted them to its levels and r²SCAN's", "program": "The DFT code and BoltzTraP2 26.3.1", "known_error": "In our only tests with gaps over 1 eV in r²SCAN, on three oxides and TiCoSb, whose gaps reach 2.2 eV, it fell short of all 14 measured coefficients, typically by a third."}, "notes": ["BoltzTraP2 interpolated the bands from 86 k-points that symmetry leaves distinct, and misses further points near the edges by about 1 meV.", "Each mass is that of one parabolic band with as many electrons and the same conductivity or Seebeck coefficient.", "The values without an axis are for grains of all orientations side by side.", "While one sign of carrier conducts, the coefficient depends on how the relaxation time changes with energy, and not on its length. The second set of values has scattering in proportion to the density of states, which in doped crystals missed measurements by more, nearly always falling short, and sometimes had the wrong sign.", "The highest power factor is sought among the dopings of 10¹⁷ to 10²¹ per cm³ that give the coefficient the carriers' own sign, and leave the Fermi level within 0.5 eV of the gap.", "Doping only moves the Fermi level in the static crystal's bands, which is crude at 10²¹ per cm³. Phonon drag and polarons are left out, and whether the crystal can be so doped or so heated isn't calculated.", "The remaining notes are on the crystal's structure and ground state.", "The gap in r²SCAN is typically 20 to 30% too narrow, by our tests."], "caution": "Some of these results are doubtful; see the notes after them.", "values": {"net_doping_per_cm3": [1e+18, 1e+19, 1e+20, 1e+21], "seebeck_coefficient_microvolt_per_K": {"300 K": [-358, -173, -51, null], "600 K": [-450, -257, -97, null], "900 K": [-505, -310, -135, null]}, "seebeck_coefficient_with_scattering_by_density_of_states_microvolt_per_K": {"300 K": [-307, -130, -29, null], "600 K": [-397, -206, -60, null], "900 K": [-450, -256, -89, null]}, "seebeck_coefficient_by_axis_microvolt_per_K": {"a": {"300 K": [-357, -172, -50, null], "600 K": [-448, -255, -95, null], "900 K": [-503, -307, -132, null]}, "c": {"300 K": [-359, -174, -53, null], "600 K": [-453, -260, -101, null], "900 K": [-510, -314, -140, null]}}, "conductivity_over_relaxation_time_1e18_per_ohm_m_s": {"300 K": [0.078, 0.77, 6.9, null], "600 K": [0.074, 0.73, 6.8, null], "900 K": [0.071, 0.7, 6.6, null]}, "conductivity_over_relaxation_time_by_axis_1e18_per_ohm_m_s": {"a": {"300 K": [0.077, 0.75, 6.7, null], "600 K": [0.072, 0.71, 6.5, null], "900 K": [0.068, 0.68, 6.2, null]}, "c": {"300 K": [0.081, 0.8, 7.5, null], "600 K": [0.078, 0.78, 7.4, null], "900 K": [0.076, 0.75, 7.3, null]}}, "fermi_level_above_the_conduction_band_bottom_eV": {"300 K": [-0.04, 0.03, 0.21, null], "600 K": [-0.14, -0.01, 0.2, null], "900 K": [-0.26, -0.07, 0.18, null]}, "conductivity_mass_in_electron_masses": {"300 K": [0.36, 0.37, 0.41, null], "600 K": [0.38, 0.38, 0.42, null], "900 K": [0.4, 0.4, 0.43, null]}, "seebeck_mass_in_electron_masses": {"300 K": [0.35, 0.35, 0.37, null], "600 K": [0.36, 0.36, 0.37, null], "900 K": [0.37, 0.37, 0.38, null]}, "highest_power_factor_over_relaxation_time_1e10_W_per_m_K2_s": {"300 K": 2.4, "600 K": 6.7, "900 K": 12}, "doping_at_that_power_factor_per_cm3": {"300 K": 2e+19, "600 K": 5e+19, "900 K": 1e+20}, "seebeck_coefficient_at_that_power_factor_microvolt_per_K": {"300 K": -131, "600 K": -132, "900 K": -135}, "gap_of_these_bands_eV": 2.01}, "structure": {"cell": {"a": 4.199, "c": 4.206}, "sites": [["La", "1a", 0, 0, 0], ["Se", "1d", "1/3", "2/3", 0.5], ["F", "1e", "2/3", "1/3", 0]], "relaxed_in": "r²SCAN", "starting_structure": "a calculated one from the Alexandria database"}, "ground_state": {"method": "r²SCAN", "program": "dft", "energy_above_hull_meV_per_atom": 16, "magnetic_order": "none"}, "notes_on_the_results": {"notes": ["The bands are r²SCAN's, corrected by a fit to HSE06's own levels at 63 k-points. Near the edges the fit misses a point that is left out of it by about 5 meV, on average.", "The bands have a gap of 2.01 eV, against a gap of 1.59 eV in r²SCAN with spin–orbit coupling. HSE06 places f bands only roughly, so these results would be unreliable if the narrow f bands of La lay near a band edge, which this calculation doesn't tell.", "Within 0.3 eV of their bottom, the conduction bands have minima at Γ (one valley).", "A null Seebeck coefficient at one doping is where the Fermi level would lie over 0.5 eV beyond the gap, which wasn't calculated.", "The remaining notes are on the crystal's structure and ground state.", "The crystal lies 16 meV per atom above another structure of this formula, one from the Materials Project in space group P6_3/mmc."]}, "run_times": {"this_property": ["r²SCAN+SOC single point with band energies, 5 runs (3 atoms, 6×6×6 k-mesh): from 10 s (bands at 3 k-points) to 19 s (bands at 37 k-points) on 4 vCPUs (Intel Xeon), summing to 72 s.", "Gaussian-process model of a hybrid's correction to the bands, 3 runs: 1 to 2 s each on 4 vCPUs (AMD EPYC), summing to 5 s.", "HSE06+SOC single point with band energies, 2 runs (3 atoms, 5×5×5 k-mesh, light settings): 64 s (bands at 20 k-points) and 80 s (bands at 28 k-points) on 16 vCPUs (Intel Xeon).", "BoltzTraP2, band interpolation and Boltzmann transport (3 atoms, 8 bands, 86 irreducible k-points): 8 s on 4 vCPUs (AMD EPYC).", "BoltzTraP2, band interpolation and search for valleys (3 atoms, 8 bands, 86 irreducible k-points): 4 s on 4 vCPUs (AMD EPYC).", "Together these used 44 vCPU-minutes."]}}